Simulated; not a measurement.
{"formula": "Ga4As3P", "space_group": "P-43m", "property": "refractive index and optical absorption", "method": {"name": "r²SCAN by independent particles, moved to HSE06's gap, without excitons, local fields, phonons or spin–orbit coupling", "program": "dft", "known_error": "In our tests on 54 crystals with direct gaps over 1.2 eV, it missed the refractive index measured below the gap by 3% on average, while Abbe numbers were about a quarter too high, and absorption near the edge was often only half the measured."}, "notes": ["The onsets share the error of HSE06's gap. In our tests on 150 semiconductors to which it gave 1 to 4 eV, HSE06 missed the measured gap by 0.3 eV on average, and was up to about 1 eV too narrow in ionic ones.", "The remaining notes are on the crystal's structure and ground state.", "The gap in r²SCAN is typically 20 to 30% too narrow, by our tests."], "caution": "Some of these results are doubtful; see the notes after them.", "values": {"refractive_index_at_long_wavelengths": 3.18, "electronic_permittivity": 10.1, "refractive_index_at_589_nm": 3.64, "abbe_number": null, "onset_of_direct_absorption_at_1_per_μm_eV": 1.72, "onset_above_band_gap_eV": 0.05, "onset_of_direct_absorption_at_10_per_μm_eV": 2.84, "direct_absorption_at_589_nm_per_μm": 2.8, "efficiency_of_an_ideal_solar_cell_0.5_μm_thick_by_direct_absorption_percent": 26.6}, "measured": ["Measured on GaP0.25As0.75 (alloy, F-43m): electronic permittivity 10.291 (single crystal, 300 K, infrared optical measurement).", "Measured on GaP0.25As0.75 (alloy): electronic permittivity 10.087 (single crystal, 87 K, infrared optical measurement).", "Measured on GaAs0.75P0.25 (alloy, F-43m): refractive index 3.24 (polycrystal, at 2070 nm, 300 K, Se- or Te-doped, n~1e18 cm-3).", "Measured on GaAs0.75P0.25 (alloy): refractive index 3.21 (polycrystal, at 2070 nm, 87 K, Se- or Te-doped, n~1e18 cm-3)."], "structure": {"cell": {"a": 5.611}, "sites": [["Ga", "4e", 0.2457, 0.2457, 0.2457], ["As", "3c", 0, 0.5, 0.5], ["P", "1a", 0, 0, 0]], "relaxed_in": "r²SCAN", "starting_structure": "an ordered model of a disordered alloy, made by putting other elements into a structure from the Materials Project or the Crystallography Open Database and relaxing it with the learned potential PET-OMat"}, "ground_state": {"method": "r²SCAN", "program": "dft", "energy_above_hull_meV_per_atom": 5, "magnetic_order": "none"}, "notes_on_the_results": {"notes": ["Every transition is moved up by 0.40 eV, which makes the least direct gap 1.67 eV, as in HSE06. That is also its band gap.", "The transition across r²SCAN's least direct gap, at Γ, is allowed: its Kane energy 2|p|²/m is 17.40 eV, as a mean over polarisations. That is summed over the 3 transitions within about 0.03 eV of the lowest.", "Up to 9 eV, the mean ε₂, smoothed, has peaks of 12 at 3.2 eV and 31 at 5.0 eV.", "Light of 589 nm lies above the direct gap, so the index there is the real part of a complex one, which we haven't tested and which can change fast with the wavelength. The index rises by 0.3451 from 656 to 486 nm, for an Abbe number of 7.7, which doesn't count, since the crystal absorbs at or near those wavelengths.", "Sunlight (AM1.5G) offers 23.2 mA/cm² above the band gap of 1.67 eV, of which a film 500 nm thick on a mirror, with no reflection at its front, absorbs 21.0. With only the radiative loss of a perfect absorber with that gap, a film's efficiency would be 26.6%.", "Spin–orbit coupling, which is left out, narrows the band gap by 0.09 eV, and may move the onsets by as much."]}, "run_times": {"this_property": ["HSE06 single point with band energies (8 atoms, 5×5×5 k-mesh, bands at 2 k-points): 26 s on 16 vCPUs (AMD EPYC).", "r²SCAN single point with independent-particle optics, 2 runs (8 atoms, 5×5×5 k-mesh): 8 s (1 k-point for the optics, 13 empty bands) and 62 s (34 empty bands) on 4 vCPUs (AMD EPYC).", "Together these used 12 vCPU-minutes."]}}